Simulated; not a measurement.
{"title": "A matched pair for the selective deposition of Ru: Ru(tmm)(CO)₃, with pyridine as the inhibitor, on Pt(111) and on SiO₂", "precursor": "Ru(tmm)(CO)₃ [tricarbonyl(trimethylenemethane)ruthenium]", "inhibitor": "pyridine", "co-reactant": "H₂ [hydrogen]", "series": ["Selective deposition: Ru(tmm)(CO)₃ [tricarbonyl(trimethylenemethane)ruthenium], after pyridine, on two surfaces. The first is each member in turn, and the second is amorphous SiO₂ with 4.1 OH per nm²", "Selective deposition: Ru(tmm)(CO)₃ [tricarbonyl(trimethylenemethane)ruthenium], after each inhibitor, on two surfaces. The first is bare Pt(111), and the second is amorphous SiO₂ with 4.1 OH per nm²"], "method": "Plane-wave PAW DFT, on periodic slabs. Learned potentials quenched any glass and proposed the poses and paths, and r²SCAN+rVV10 refined the lowest, so it gives the structures, bond lengths and charges. The other functionals' energies are single points on those structures, with hybrids only where the slab has a gap. A lower pose or path may exist, and only a few sorts of first reaction were searched. On a layer those were up to three sorts at what is left of the surface, and one attack on the inhibitor.", "known_errors": "Such calculations failed our test of whether they predict a measured selectivity. A kinetic rule, which we fixed beforehand, turned their energies into a call of growth on one surface, on the other, or with no selectivity. It was right for 22 of 50 published cases (44%), where always saying “no selectivity” is right for 25. Of the 25 selective cases it got 6 and had 3 backwards, and it called 9 of the other 25 selective. Where all the functionals agreed it was right for 19 of 38. On 24 further cases it got 11, as does that same guess. This tests the slabs, the energies and that rule together, and says nothing of any one energy's accuracy. The simpler comparisons of rates that are given here weren't tested themselves, and neither they nor the methods' agreement should be read as a forecast of whether or where a film grows. Each surface is one small, ideal patch, which is taken to stay as it is. A rate is that of the most reactive site that was found, however scarce, so a face with few such sites can seem as reactive as one with many. Steps, grain boundaries, dirt, later reactions, the precursor's decomposition in the gas and the growth of nuclei are left out, so a ratio of first steps' rates isn't a film's selectivity. This method's transition states missed our check against measurements: r²SCAN+rVV10 put 18 of 19, mostly of small molecules on silicon and metals, lower against the gas than experiments do, and was off by 0.38 eV on average (76% of their mean size, or 3.7 decades in a rate at 250 °C), and rev-vdW-DF2 by 0.30 eV (59%). A second check judged r²SCAN+rVV10's mean errors by pass marks that we fixed beforehand. Its measurements are mostly of small molecules, and its desorptions mostly of weakly bound ones, near 200 K. The 55 free-energy barriers to desorption from metals were 22% off, mostly too high, which passes, but is no better than guessing one value for all (rev-vdW-DF2 was 30% off, mostly too low, and misses). Without Au and Ag r²SCAN+rVV10's error is 32%, which would miss. The 31 on bare oxides and graphite were 18% off, which passes (rev-vdW-DF2 was 29% off, and misses). The 20 prefactors of desorption were 1.5 decades off, mostly too high, which only just passes, but is no better than guessing one value for all. The 16 free-energy barriers to a first reaction on metals were 26% off, mostly too low, which misses (rev-vdW-DF2 was 26% off, mostly too low, and misses). The 14 free-energy barriers to a layer's decomposition on metals were 51% off, mostly too high, which misses, and is no better than guessing one value for all (rev-vdW-DF2 was 50% off, and misses). The worst was four times too high, in a perfect layer that left its fragments no free site, and 3 more layers gave no value. The 10 chances that a precursor reacts at a collision were 4.2 decades off, too high in 8, which misses, and is no better than guessing one value for all (rev-vdW-DF2 was 4.0 decades off, too high in 8, and misses). About half of those references are our estimates from the dose that saturates a face, whereas the calculation is for its best site. The 12 chances that H₂ or CH₄ reacts at a collision with a metal were 1.6 decades off, too high in 12, which passes (rev-vdW-DF2 was 1.0 decades off, too high in 10, and passes). The 43 full layers' densities were 27% off, which misses. On metals the outcome was right for 42 of 43 molecules that react on heating, and 18 of 27 that leave whole, which misses. Another 5 of its slowest cases hadn't ended. No rate was checked for a precursor of Mo, Ru or Hf, on a native oxide, or for any precursor on a layer. The SiO₂ slab isn't in its lowest form. The values here count from the slab as it was prepared, unless they say otherwise.", "definitions": "Energies are electronic ones, in eV, with no zero-point term. A binding energy, a top and a reaction energy count from the surface and the molecule apart, and are negative where they lie lower. A reaction's top is its highest saddle, or what stands in for one, and its products may lie higher still. Its barrier is that top above the whole molecule's bound state, as it's given. No barrier was searched between that state and the gas or a path's start, so the desorption barrier is taken as the binding's size. A reaction's values are those of the site where its path was followed, and its product may lie lower at another. A table of the fastest reaction's rates takes each method's own fastest at each temperature. But on a layer each reaction's way in from the gas was followed too, and gives the top where it's the harder step. A layer's loss counts from the intact layer, with any co-reactant apart. It's that of one of the better-held molecules, so a weaker one may go sooner, and the last ones later. A method that has no value for it is given r²SCAN+rVV10's in the fates. Those and the uptakes are a freshly dosed layer's, before any co-reactant. A star marks what is bound to the surface, and ·H a molecule or ligand that has taken up a hydrogen.", "rates": {"about": "Rates are by transition-state theory, from each named method's energies on r²SCAN+rVV10's structures, with a value for each temperature. The spread is the range of the methods' logarithms. rev-vdW-DF2 and optB88-vdW are close kin, so their agreement shows little. Gases are ideal, with their translation, rigid rotation, symmetry number and spin. Calculated vibrations are r²SCAN+rVV10's harmonic ones, of the whole molecule and of the surface's light atoms that it engages. A small imaginary one counts as real, and any under 50 cm⁻¹ is raised to that. Estimated vibrations come from a rule of ours, which turns a gas's rigid motions into soft vibrations and is fitted to calculated ones, so their prefactors are only typical ones. On 919 calculated states, most of them outside that fit, it misses the free energy's thermal part by 12% on average (about 13-fold in a rate at 280 °C), and by far more with bulky ligands, so it's shifted to match a like calculated state where there is one. For a bulky precursor that is bonded or reacting on an insulator's layer, that shift instead comes from fits of ours to how tightly its structure is held, made on about 4,000 calculated states. With each face left out in turn, they miss those states' thermal part by 5% on average (about threefold in a rate at 250 °C). They're less sure in the most crowded states, and at a top that is no saddle. On a conductor's layer the same fits are used, and are less sure, since they were made on insulators. They're corrected there by half of their mean miss on the clean face, for that precursor or else for others. Every site is taken to cover 0.2 nm², to match the calculated one, to ignore its neighbours and to trap each molecule that strikes it while it's empty. Desorption follows from that by detailed balance. “At once” marks a constant over kT/h, about 10¹³ s⁻¹, where this theory fails and no spread is given. A reaction's rate is how fast an unreacted site is converted for good, if that were its only reaction. A product can fall back until its by-product leaves, or until a further step uses it up, which is assumed to take a second. Only the time that a site spends unreacted is counted, unless a reaction's note says otherwise, so a rate can exceed that step's. A layer's group that leaves as a molecule counts as lost only once it's in the gas. An H atom that splits off an arriving molecule on a metal is assumed not to return. The rate includes the wait for a molecule, so it can't exceed the collisions, and methods that all reach that limit may still differ on the barrier. Tunnelling, other conformers and a weakly bound molecule's free gliding are left out, so the spread isn't the whole error. These are single steps on an ideal face, and not rates of growth.", "celsius": [150, 250, 350], "pressures_Pa": {"precursor": 10, "inhibitor": 100, "co-reactant": 100}}, "surfaces": {"Pt(111)": {"is": "bare Pt(111)", "work_function_eV": {"r²SCAN+rVV10": 5.82}}, "SiO₂": {"is": "amorphous SiO₂ with 4.1 OH per nm²", "note": "This is one patch of 1.5 nm² of one glass, whose sites differ from each other and from other patches'. It has strained small rings, and hollows about 5 Å deep.", "its_form_here": "These are the values of another form of the surface, 0.02 eV below the prepared one in r²SCAN+rVV10, to which it relaxed once a molecule was taken off.", "slab's_band_edges_from_the_vacuum_eV": {"r²SCAN+rVV10": {"highest_filled": -7.92, "lowest_empty": -1.73}, "HSE06-D3(BJ)": {"highest_filled": -8.86, "lowest_empty": -1.55}}}}, "precursor_on_the_clean_surfaces": {"Pt(111)": {"cell": "1.07 nm², 64 atoms before the gas, 3×3 k-points and 570 eV", "doubts": ["Some of these results are doubtful; see the notes after them."], "whole_molecule": {"held_by": "4 bonds between its C and the face's Pt and 4 bonds between its Ru and the face's Pt", "shortest_distances_Å": {"its C to the face's Pt": 2.03, "its Ru to the face's Pt": 2.57}, "its_most_stretched_bond": "Ru–C, by 75%", "bader_charge_of_the_bound_molecule_e": 0.16, "binding_energy_eV": {"r²SCAN+rVV10": -3.96, "rev-vdW-DF2": -3.3, "optB88-vdW": -3.35, "spread": "0.66 eV (17%)"}, "vibrations": "calculated", "desorption": {"log10_prefactor_per_second_at_250_C": 19.2, "log10_rate_constant_per_second": {"r²SCAN+rVV10": [-27.4, -18.4, -12.4], "rev-vdW-DF2": [-19.5, -12.0, -7.0], "optB88-vdW": [-20.0, -12.5, -7.4], "spread": [7.9, 6.4, 5.4]}}}, "fastest_reaction_by_r²SCAN+rVV10_at_250_C": {"equation": "Ru(tmm)(CO)₃ → C₇H₅O₃Ru* + H*, by C–H scission", "doubts": ["Some of these results are doubtful; see the notes after them."], "sort": "scission of one of its C–H bonds", "lengths_at_its_top_Å": {"C–H, parting": 1.53}, "bader_charge_of_the_gas's_atoms_at_its_end_e": 0.03, "reaction_energy_eV": {"r²SCAN+rVV10": -3.61, "rev-vdW-DF2": -2.88, "optB88-vdW": -2.78, "spread": "0.83 eV (23%)"}, "vibrations": "calculated and estimated", "log10_prefactor_per_second_at_250_C": 13.4, "notes_on_the_results": {"doubts": ["By r²SCAN+rVV10 at 250 °C its H could return within a second, so its rate holds only if that H is carried off."]}}, "other_reactions": [{"equation": "Ru(tmm)(CO)₃ → Ru(tmm)(CO)₂* + CO*", "doubts": ["Some of these results are doubtful; see the notes after them."], "r²SCAN+rVV10": {"reaction_energy_eV": -3.88}, "notes_on_the_results": {"doubts": ["At 250 °C its product mostly falls back.", "Its reaction energy is that of a lower form of the product, to which no way was calculated."]}}], "notes_on_the_results": {"doubts": ["The bound molecule has a bond far longer than in the gas (Ru–C, by 75%), so it's only loosely called whole. Its binding, and the barriers that count from it, are those of a molecule that has already opened or partly come apart.", "The program warned of the electronic state or energy of the bound molecule (unconfirmed nonmagnetic state)."]}}, "SiO₂": {"cell": "1.45 nm², 101 atoms before the gas, 1×1 k-points and 540 eV", "whole_molecule": {"held_by": "1 hydrogen bond between its O and the face's H", "shortest_distances_Å": {"its O to the face's H": 2.04}, "bader_charge_of_the_bound_molecule_e": 0.04, "binding_energy_eV": {"r²SCAN+rVV10": -0.86, "rev-vdW-DF2": -0.73, "optB88-vdW": -1.06, "HSE06-D3(BJ)": -0.93, "ωB97M-V": -0.89, "spread": "0.33 eV (38%)"}, "vibrations": "calculated", "desorption": {"log10_prefactor_per_second_at_250_C": 17.6, "log10_rate_constant_per_second": {"r²SCAN+rVV10": [8.8, 10.5, 11.6], "rev-vdW-DF2": [10.3, 11.7, 12.7], "optB88-vdW": [6.3, 8.5, 9.9], "HSE06-D3(BJ)": [7.9, 9.8, 11.0], "ωB97M-V": [8.4, 10.2, 11.4], "spread": [4.0, 3.2, 2.8]}}}, "fastest_reaction_by_r²SCAN+rVV10_at_250_C": {"equation": "O–H* + Ru(tmm)(CO)₃ → O–Ru(CO)₃(tmm·H)*", "doubts": ["Some of these results are doubtful; see the notes after them."], "sort": "addition of the face's O–H to its tmm ligand and its Ru", "lengths_at_its_top_Å": {"O–H, parting": 1.51, "H–C, forming": 1.3, "Ru–O, forming": 3.41}, "bader_charge_of_the_gas's_atoms_at_its_end_e": 0.73, "reaction_energy_eV": {"r²SCAN+rVV10": -1.23, "rev-vdW-DF2": -1.05, "optB88-vdW": -1.39, "HSE06-D3(BJ)": -1.19, "ωB97M-V": -1.33, "spread": "0.34 eV (28%)"}, "vibrations": "calculated", "log10_prefactor_per_second_at_250_C": 12.0, "notes_on_the_results": {"doubts": ["By r²SCAN+rVV10 at 250 °C its product mostly falls back, so its rate rests on the assumed further step, and would be higher if that is quicker.", "Its reaction energy is that of a lower form of the product, to which no way was calculated."]}}, "other_reactions": [{"equation": "Ru(tmm)(CO)₃ → Ru(tmm)(CO)₂* + CO", "doubts": ["Some of these results are doubtful; see the notes after them."], "r²SCAN+rVV10": {"reaction_energy_with_the_by_product_in_the_gas_eV": 0.93}, "notes_on_the_results": {"doubts": ["Its saddle is very loose, or another motion's."]}}]}}, "inhibitor_on_the_clean_surfaces": {"Pt(111)": {"cell": "1.07 nm², 64 atoms before the gas, 3×3 k-points and 570 eV", "doubts": ["Some of these results are doubtful; see the notes after them."], "whole_molecule": {"held_by": "5 bonds between its C and the face's Pt and 1 bond between its N and the face's Pt", "shortest_distances_Å": {"its C to the face's Pt": 2.15, "its N to the face's Pt": 2.13}, "its_most_stretched_bond": "C–C, by 6%", "bader_charge_of_the_bound_molecule_e": -0.02, "binding_energy_eV": {"r²SCAN+rVV10": -2.09, "rev-vdW-DF2": -1.61, "optB88-vdW": -1.42, "spread": "0.67 eV (32%)"}, "vibrations": "calculated", "desorption": {"log10_prefactor_per_second_at_250_C": 19.1, "log10_rate_constant_per_second": {"r²SCAN+rVV10": [-5.3, -0.6, 2.6], "rev-vdW-DF2": [0.5, 4.1, 6.5], "optB88-vdW": [2.8, 5.9, 8.0], "spread": [8.1, 6.5, 5.4]}}}, "fastest_reaction_by_r²SCAN+rVV10_at_250_C": {"equation": "pyridine → C₅H₄N* + H*, by C–H scission", "doubts": ["Some of these results are doubtful; see the notes after them."], "sort": "scission of one of its C–H bonds", "lengths_at_its_top_Å": {"C–H, parting": 1.29}, "bader_charge_of_the_gas's_atoms_at_its_end_e": 0.04, "reaction_energy_eV": {"r²SCAN+rVV10": -2.01, "rev-vdW-DF2": -1.65, "optB88-vdW": -1.62, "spread": "0.39 eV (19%)"}, "vibrations": "calculated", "log10_prefactor_per_second_at_250_C": 14.4, "notes_on_the_results": {"doubts": ["By r²SCAN+rVV10 at 250 °C its H could return within a second, so its rate holds only if that H is carried off."]}}, "notes_on_the_results": {"doubts": ["The program warned of the electronic state or energy of the bound molecule (unconfirmed nonmagnetic state)."]}}, "SiO₂": {"cell": "1.45 nm², 101 atoms before the gas, 1×1 k-points and 540 eV", "whole_molecule": {"held_by": "1 hydrogen bond between its N and the face's H", "shortest_distances_Å": {"its N to the face's H": 1.55}, "bader_charge_of_the_bound_molecule_e": 0.1, "binding_energy_eV": {"r²SCAN+rVV10": -1.17, "rev-vdW-DF2": -1.15, "optB88-vdW": -1.32, "HSE06-D3(BJ)": -1.28, "ωB97M-V": -1.12, "spread": "0.20 eV (17%)"}, "vibrations": "calculated", "desorption": {"log10_prefactor_per_second_at_250_C": 16.7, "log10_rate_constant_per_second": {"r²SCAN+rVV10": [3.8, 6.3, 7.9], "rev-vdW-DF2": [4.1, 6.5, 8.1], "optB88-vdW": [2.1, 4.9, 6.8], "HSE06-D3(BJ)": [2.5, 5.3, 7.1], "ωB97M-V": [4.4, 6.7, 8.3], "spread": [2.3, 1.8, 1.5]}}}, "reactions": "None was found, of the sorts that are searched."}}, "inhibitor_layers": {"Pt(111)": {"form": "a layer of C₅H₄N from pyridine, held by C–Pt and N–Pt bonds (pyridine → C₅H₄N* + ½ H₂)", "molecules_in_the_cell": 7, "molecules_per_nm2": 4.2, "height_Å": 5.3, "bonds_to_the_face": {"C–Pt": {"for_each_molecule": 1.1, "mean_Å": 2.0}, "N–Pt": {"for_each_molecule": 1.0, "mean_Å": 2.05}}, "share_of_the_face_hidden_from_above": 0.87, "widest_opening_from_above_Å": 1.8, "widest_opening_with_one_missing_Å": 3.1, "energy_of_adding_the_first_eV": {"r²SCAN+rVV10": -1.65, "rev-vdW-DF2": -1.4, "optB88-vdW": -1.38, "spread": "0.27 eV (16%)"}, "loss_by_H₂": {"equation": "C₅H₄N* + H₂ → pyridine + H*", "doubts": ["Some of these results are doubtful; see the notes after them."], "reaction_energy_with_the_by_product_in_the_gas_eV": {"r²SCAN+rVV10": 0.77, "rev-vdW-DF2": 0.63, "optB88-vdW": 0.75, "spread": "0.14 eV (18%)"}, "the_same_with_the_product_settled_to_a_lower_form_which_the_rates_do_not_use_eV": {"r²SCAN+rVV10": 0.66, "rev-vdW-DF2": 0.54, "optB88-vdW": 0.67, "spread": "0.13 eV (20%)"}, "vibrations": "calculated", "log10_rate_per_molecule_per_second": {"r²SCAN+rVV10": [-1.0, 0.5, 1.2], "rev-vdW-DF2": [-1.1, -0.1, 0.7], "optB88-vdW": [-2.2, -0.9, -0.1], "spread": [1.2, 1.4, 1.3]}, "notes_on_the_results": {"doubts": ["The layer is crowded, in that its weakest molecule gains 0.6 eV less than a lone one in r²SCAN+rVV10. Any one molecule's loss can relieve that, so a fast loss may only thin the layer."]}}}, "SiO₂": {"form": "a layer of whole pyridine molecules (pyridine → pyridine*)", "doubts": ["Some of these results are doubtful; see the notes after them."], "molecules_in_the_cell": 3, "molecules_per_nm2": 2.1, "height_Å": 2.8, "hydrogen_bonds": {"the face's O–H to its N": {"for_each_molecule": 1.0, "mean_Å": 1.63}}, "share_of_the_face_hidden_from_above": 0.55, "widest_opening_from_above_Å": 5.6, "widest_opening_with_one_missing_Å": 5.7, "face's_protons_left_in_the_cell": {"O–H": 6}, "energy_of_adding_the_first_eV": {"r²SCAN+rVV10": -1.17, "rev-vdW-DF2": -1.15, "optB88-vdW": -1.32, "HSE06-D3(BJ)": -1.28, "ωB97M-V": -1.12, "spread": "0.20 eV (17%)"}, "notes_on_the_results": {"doubts": ["By r²SCAN+rVV10 this form wouldn't be taken up in 100 s at 100 Pa and then stay for a second, between 100 and 300 °C, so the layer may not form.", "The layer that we call full hides 55% of the face, not counting the face's own groups, and has an opening 5.6 Å wide. One more molecule can be added, and only our criterion on its energy stops the layer there."]}}}, "precursor_on_a_full_layer": {"Pt(111)": {"cell": "1.67 nm², with 170 atoms in the slab and its layer, 2×2 k-points and a cutoff of 570 eV", "whole_molecule": {"held_by": "no bond or hydrogen bond, going by distances", "shortest_distances_Å": {"its C to an inhibitor's H": 2.57}, "height_of_its_Ru_above_the_undisturbed_layer's_highest_heavy_atom_Å": 3.3, "bader_charge_of_the_bound_molecule_e": -0.01, "binding_energy_eV": {"r²SCAN+rVV10": -0.51, "rev-vdW-DF2": -0.43, "optB88-vdW": -0.63, "spread": "0.20 eV (39%)"}, "vibrations": "estimated", "desorption": {"log10_rate_constant_per_second": {"r²SCAN+rVV10": [12.8, "at once", "at once"], "rev-vdW-DF2": ["at once", "at once", "at once"], "optB88-vdW": [11.4, 12.6, "at once"]}}}, "fastest_reaction_by_r²SCAN+rVV10_at_250_C": {"equation": "Ru(tmm)(CO)₃ → C₇H₅O₃Ru* + H*, by C–H scission", "doubts": ["Some of these results are doubtful; see the notes after them."], "sort": "scission of one of its C–H bonds", "lengths_at_its_top_Å": {"C–H, parting": 1.59}, "reaction_energy_eV": {"r²SCAN+rVV10": 0.66, "rev-vdW-DF2": 1.12, "optB88-vdW": 0.89, "spread": "0.46 eV (70%)"}, "vibrations": "estimated", "log10_prefactor_per_second_at_250_C": 11.3, "notes_on_the_results": {"doubts": ["By r²SCAN+rVV10 at 250 °C its H could return within a second, so its rate holds only if that H is carried off.", "The search moved inhibitors by up to 2.0 Å across the face, and the energies include that. No barrier to those moves was calculated, so the layer may block more than this shows."]}}, "other_reactions": [{"equation": "Ru(tmm)(CO)₃ → Ru(tmm)(CO)₂* + CO*", "doubts": ["Some of these results are doubtful; see the notes after them."], "r²SCAN+rVV10": {"reaction_energy_eV": -0.57}, "notes_on_the_results": {"doubts": ["Its saddle wasn't followed down to the reactants and the products."]}}]}, "SiO₂": "It wasn't calculated, since this layer isn't shown to stay at any of these temperatures, by any of the methods."}, "precursor_on_a_layer_with_one_molecule_missing": {"Pt(111)": {"cell": "1.67 nm², with 160 atoms in the slab and its layer, 2×2 k-points and a cutoff of 570 eV", "whole_molecule": {"held_by": "no bond or hydrogen bond, going by distances", "shortest_distances_Å": {"its C to an inhibitor's H": 2.7}, "height_of_its_Ru_above_the_undisturbed_layer's_highest_heavy_atom_Å": 1.9, "bader_charge_of_the_bound_molecule_e": -0.03, "binding_energy_eV": {"r²SCAN+rVV10": -0.61, "rev-vdW-DF2": -0.46, "optB88-vdW": -0.72, "spread": "0.26 eV (43%)"}, "vibrations": "estimated", "desorption": {"log10_prefactor_per_second_at_250_C": 17.6, "log10_rate_constant_per_second": {"r²SCAN+rVV10": [11.6, 12.8, "at once"], "rev-vdW-DF2": ["at once", "at once", "at once"], "optB88-vdW": [10.3, 11.7, 12.6]}}}, "notes_on_the_results": {"doubts": ["The whole precursor binds more strongly once it has entered between the inhibitors, which is listed as a reaction."]}}, "SiO₂": "It wasn't calculated, since this layer isn't shown to stay at any of these temperatures, by any of the methods."}, "comparison": {"about": "These are calculated steps on ideal slabs, and no forecast of whether or where a film grows, even where the methods agree. A rule that we built on such steps called 22 of 50 published cases of selective deposition rightly (44%), where always saying “no selectivity” gets 25. What follows comes from the same states as the rates above. The precursor's uptake is how often an empty site gains it for at least a second. Where the bound molecule stays that long, every collision is assumed to count, less any that a calculated saddle before that state turns back. Otherwise it's the collisions times the chance of its likeliest reaction that leaves its central atom there. It has a range where a product can fall back or carry that atom off, or where the whole molecule, if it ignored its neighbours, would fill most sites but leaves within a second, as the further step that uses that state up takes a second or no time. Where r²SCAN+rVV10 has a by-product leave within that second, its calculated exit is the further step, and gives no range. By our own criterion the inhibitor stays where a lone molecule takes the layer's form within 100 s at 100 Pa, and then can't return to the gas within a second. A form that loses an H to a metal, or an acidic one to a bare metallic nitride's N or a metal's adsorbed O (whose hop to the metal is assumed), stays instead unless it's over 0.2 eV uphill in free energy, with that H adsorbed or gone as H₂ at 0.1 Pa, and always where we lack the H's energy. The layer is then taken to be complete, unless heat removes one of its molecules, or takes one over the top of a scission on a metal (other than a β hydrogen's), within a second, which may only thin it, and the precursor then has no rate. Nor has it where a form that wouldn't last crosses such a top, or loses one of two fragments other than H, sooner than it returns to the gas. Otherwise, where no form stays the surface is taken to be clean, though a few molecules may still break there, and where only another form does, whose layer wasn't calculated, the precursor has no rate. A layer is full by our own cut-off on what a further molecule gains, and a missing molecule's site is as it was before the inhibitor came. Further bonds, cross-links and reactions of a molecule's leftover ligands are left out, and only a few sorts of loss were searched. A form that has given off a by-product is assumed not to return, though on a hydroxylated oxide it might, by taking a neighbouring OH's proton.", "the_inhibitor's_fate": {"Pt(111)": {"note": "These leave out its decomposition, which has no calculated rate.", "r²SCAN+rVV10": ["stays unless it decomposes", "stays unless it decomposes", "stays unless it decomposes"], "rev-vdW-DF2": ["stays unless it decomposes", "stays unless it decomposes", "stays unless it decomposes"], "optB88-vdW": ["stays unless it decomposes", "stays unless it decomposes", "stays unless it decomposes"]}, "SiO₂": {"r²SCAN+rVV10": ["doesn't stay", "doesn't stay", "doesn't stay"], "rev-vdW-DF2": ["doesn't stay", "doesn't stay", "doesn't stay"], "optB88-vdW": ["doesn't stay", "doesn't stay", "doesn't stay"], "HSE06-D3(BJ)": ["doesn't stay", "doesn't stay", "doesn't stay"], "ωB97M-V": ["doesn't stay", "doesn't stay", "doesn't stay"]}}, "log10_of_the_precursor's_uptake_on_Pt(111)_over_that_on_SiO₂": {"without the inhibitor": {"r²SCAN+rVV10": [7.6, 8.0, "7.0 to 9.6"], "rev-vdW-DF2": [8.5, "7.9 to 9.6", "7.5 to 11.0"], "optB88-vdW": [4.5, "4.7 to 6.4", "4.8 to 8.3"], "spread": [4.0, 3.3, 2.7]}}, "at_250_C": {"the inhibitor": "By r²SCAN+rVV10, on Pt(111) the inhibitor stays unless it decomposes, and on SiO₂ it doesn't stay. On Pt(111) H₂ removes a better-held molecule of the layer in about 10^0 s (C₅H₄N* + H₂ → pyridine + H*, +0.8 eV), which may only thin it, as it's crowded. What that leaves can differ from the calculated gap. On Pt(111) no rate is given for the layer's loss by heat.", "without the inhibitor": "By r²SCAN+rVV10, on Pt(111) the precursor binds by 4.0 eV and stays, and is assumed to be taken up at every collision, which is an upper limit, as any barrier on its way in is left out. On Pt(111) its bound state already has a bond far longer than in the gas, and so is partly reacted. On SiO₂ the precursor is taken up by reacting (O–H* + Ru(tmm)(CO)₃ → O–Ru(CO)₃(tmm·H)*), at about 10^-4 s⁻¹. Its calculated uptake is at least tenfold faster on Pt(111) by all 3 methods."}}, "run_times": {"about": "Measured hours of all the calculations that this pair draws on, most of which other records share. A card is a GPU.", "programs": ["dft", "dft", "PET-MAD-S 1.6.0", "dft-python", "simple-dftd3 1.7"], "r²SCAN+rVV10": {"core_hours": 2400.26}, "rev-vdW-DF2": {"core_hours": 392.37}, "optB88-vdW": {"core_hours": 390.12}, "HSE06-D3(BJ)": {"core_hours": 1.37, "card_hours": 0.08}, "ωB97M-V": {"core_hours": 4.9, "card_hours": 0.18}, "searches, and other runs": {"core_hours": 631.84, "card_hours": 0.22}}}